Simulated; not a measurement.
{"formula": "RbPuSn2F8", "space_group": "P2/m", "property": "one free layer's structure and bands, and the energy to peel it off the crystal", "method": {"name": "r²SCAN+rVV10, with HSE06 for the gap that is marked so", "program": "dft", "known_error": "Layers with moments or a Hubbard U are all but untested against measurement, and in our tests of r²SCAN+rVV10 on others its exfoliation energies lay within the wide scatter of measurements for three crystals and 35% under the one measurement for a fourth, the gaps of 11 monolayers were on average a fifth narrower than tunnelling spectra give on a substrate (which itself narrows them), and the ionisation energies of three dichalcogenides were within 0.15 eV of the usual values on a substrate, so that with the narrow gaps their affinities came out 0.4 to 0.6 eV too large, while wide-gap BN's ionisation energy was 1.5 eV too small. Those tests were all without HSE06."}, "notes": ["Energies are for each Å² that the layer has in the crystal.", "X lies along the layer's a, and Y along its b.", "The f electrons may fill other orbitals in each run in HSE06 or with spin–orbit coupling, which isn't checked, so those gaps are less sure.", "The layer's other figures leave out spin–orbit coupling.", "The free layer keeps the order of spins that it has within the crystal, and no other was tried.", "The layer was relaxed with about 14 Å of vacuum between its images, keeping its symmetry, and wasn't tested for distortions or unstable vibrations. Its cell is converged to about 0.3% by its stress, with any steps made between relaxations in fixed cells.", "The space group and the ground state are the bulk crystal's, as are the sizes of the errors in the later notes, though their warnings about the method hold for the layer too.", "The remaining notes are on the crystal's structure and ground state.", "A partly filled 5f shell has several states in r²SCAN, and a calculation can end in one that is up to 0.1 eV per atom above the lowest, with another gap and another ranking of the magnetic orders.", "r²SCAN puts the filled 5f levels of plutonium too high and the empty ones too low, so the real gap may be much wider than r²SCAN's, as it was by 1.5 to 2 eV in our tests of three dioxides.", "With spin–orbit coupling a gap in r²SCAN+rVV10 is usually too narrow, so it needn't be nearer the real one than the gap without.", "r²SCAN+rVV10 can choose the wrong magnetic order, or give one to a crystal that really has none."], "caution": "Some of these results are doubtful; see the notes after them.", "structure": {"free_layer": {"layer_group_in_its_standard_setting": "p2/m11", "cell": {"a": 4.277, "b": 8.72, "gamma": 90.0}, "columns": ["element", "x", "y", "height_Å", "moment_within_its_sphere_μB"], "atoms": [["Rb", 0.0, 0.0, 0.0, 0.0], ["Pu", 0.0, 0.5, 0.0, 4.25], ["Sn", 0.5, 0.7031, -2.809, 0.0], ["Sn", 0.5, 0.2969, 2.809, 0.0], ["F", 0.0, 0.6749, -2.06, 0.0], ["F", 0.5, 0.8785, -1.546, 0.0], ["F", 0.5, 0.5507, -1.185, -0.01], ["F", 0.0, 0.286, -1.074, -0.01], ["F", 0.0, 0.714, 1.074, -0.01], ["F", 0.5, 0.4493, 1.185, -0.01], ["F", 0.5, 0.1215, 1.546, 0.0], ["F", 0.0, 0.3251, 2.06, 0.0]], "relaxed_in": "r²SCAN+rVV10"}, "bulk_crystal": {"cell": {"a": 6.319, "b": 4.245, "c": 7.691, "beta": 93.13}, "sites": [["Rb", "1a", 0, 0, 0], ["Pu", "1c", 0, 0, 0.5], ["Sn", "2n", 0.4531, 0.5, 0.748], ["F", "2m", 0.2464, 0, 0.3057], ["F", "2m", 0.2986, 0, 0.7293], ["F", "2n", 0.1076, 0.5, 0.6396], ["F", "2n", 0.2972, 0.5, 0.9803]], "relaxed_in": "r²SCAN+rVV10", "starting_structure": "a calculated one from the Alexandria database"}}, "values": {"exfoliation_energy_meV_per_Å2": null, "layer_band_gap_eV": null, "layer_spacing_in_the_crystal_Å": 6.31, "shortest_contact_between_layers_Å": 2.55}, "ground_state": {"method": "r²SCAN+rVV10", "program": "dft", "energy_above_hull_meV_per_atom": 81, "magnetic_order": "ferromagnetic", "kind_of_order_is_decided_in_this_method": false}, "notes_on_the_results": {"notes": ["As the free layer relaxes it breaks or forms bonds (F–Rb goes from 2.89 to 3.50 Å), so it's no longer the crystal's layer. So the relaxed layer's figures are unreliable, and none is given as a value. Its structure is given as its runs left it.", "The layer changes its shape when it's freed, with atoms moving by up to 0.9 Å.", "The layer's gap comes out indirect, with its valence top at X and its conduction bottom at Y, but by under 0.1 eV, too little for the method to settle.", "In HSE06, by the DFT code, at the same positions and without spin–orbit coupling, the layer's gap is 3.30 eV. The crystal's gap in HSE06 is 3.62 eV.", "In the DFT code's r²SCAN+rVV10, the layer's gap is 0.95 eV with spin–orbit coupling and 1.17 eV without. The run with the coupling was started with the spins along the layer's normal.", "The shortest contact between the crystal's layers is Sn–F, which may be partly a chemical bond, unlike those in the van der Waals crystals of our tests.", "The remaining notes are on the crystal's structure and ground state.", "The crystal's relaxation moved far from the starting structure.", "The ground state's moments on plutonium are the spins alone, without the orbital moments that spin–orbit coupling brings. The real moments on plutonium, and their order, may be quite different, or they may vanish.", "The magnetic order is undecided, since the lowest states are too close to rank with confidence.", "The gap depends on the order: in r²SCAN+rVV10 and on the same k-points, another state, with opposed spins and no net moment, has a gap that is 0.08 eV wider."]}, "run_times": {"this_property": ["r²SCAN+rVV10 single point, 12 runs (12 atoms, 90 k-points, spin-polarised): 22 to 64 s each on 16 vCPUs (Intel Xeon), summing to 7.1 min.", "r²SCAN+rVV10 single point, 2 runs (12 atoms, 18 k-points, spin-polarised, cell with vacuum): 2.7 to 3.0 min each on 4 vCPUs (Intel Xeon).", "r²SCAN+rVV10 relaxation in a fixed cell, 10 runs (12 atoms, 18 k-points, spin-polarised, cell with vacuum): from 84 s (4 steps) to 4.1 min (8 steps) on 16 vCPUs (Intel Xeon), summing to 26 min.", "r²SCAN+rVV10 single point with band energies, 5 runs (12 atoms, spin-polarised, cell with vacuum): from 36 s (18 k-points, bands at 65 k-points) to 80 s (18 k-points, bands at 31 k-points) on 16 vCPUs, summing to 5.0 min.", "HSE06 single point with band energies, 2 runs (12 atoms, 15 k-points, bands at 5 k-points, spin-polarised, cell with vacuum): 7.2 to 8.9 min each on 32 vCPUs (Intel Xeon).", "HSE06 single point with band energies, 2 runs (12 atoms, 36 k-points, bands at 2 k-points, spin-polarised): 2.3 to 3.0 min each on 16 vCPUs (Intel Xeon).", "PBEsol+U single point, 4 runs (12 atoms, spin-polarised): from 14 s (18 k-points) to 37 s (6 k-points, cell with vacuum) on 4 vCPUs (Intel Xeon), summing to 82 s.", "PBEsol+U search for the lowest filling of the orbitals, 2 runs (12 atoms, spin-polarised, light settings): 34 s (18 k-points) and 70 s (6 k-points, cell with vacuum) on 4 vCPUs (Intel Xeon).", "r²SCAN+rVV10+SOC single point with band energies, 2 runs (12 atoms, 15 k-points, cell with vacuum): 3.0 min (with a search for the band edges over many further k-points) and 4.9 min (bands at 17 k-points) on 16 vCPUs (Intel Xeon).", "Together these used 23 vCPU-hours."]}}